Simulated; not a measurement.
{"material": "amorphous La₁O₁.₀₉N₀.₂₇ on monolayer WS₂", "family": "amorphous insulators on monolayer channels", "design": {"channel": "WS2", "host": "La", "guest": null, "share": 0.1, "nitrogen": 0.2}, "what": "one periodic stack of partly crystallised La₁O₁.₀₉N₀.₂₇ and monolayer WS₂, with two interfaces", "formula": "La42W12H8N12O49S24", "method": "A stack is periodic, with one perfect trigonal prismatic sheet of 12 formula units between the two faces of a film of the insulator. The film was melted and quenched alone by the learned potential PET-MAD, with every mass set to 25 u, and four hydrogens on each face, which extra anions balance (two H₂O in an oxide). Restraints kept it within 21 Å, the anions apart, and each hydrogen on an anion near its face. That potential, with D3's dispersion, laid the sheet on the film and set the stack's height. Then r²SCAN+rVV10 relaxed its atoms for up to about eight steps at Γ, and r²SCAN at one other k-point lined up the sheet and the film's middle by the potentials at their atoms. The insulator's edges are medians over 6 cells of the glass alone, which PET-MAD quenched and r²SCAN relaxed. They are from PBE0 with 1/ε∞ of exact exchange, in one snapshot of PET-MAD's zero-point and 300 K vibrations. The sheet is cut from the 2H crystal, as r²SCAN+rVV10 relaxes that. Its edges are the free sheet's in HSE06, each moved as spin–orbit coupling moves r²SCAN's. The code is our DFT code, but for the crystal, the spin–orbit shifts and the glass's ε∞, which are VASP's.", "check_against_measurements": {"summary": "This method failed its check, against 20 barriers for holes by photoemission on MoS₂ and WS₂ of one or more layers. A change of insulator was 1.31 eV off (root mean square), where 0.5 was allowed and predicting no change gives 1.28. The values were 1.0 eV off, and the worst, one each of TiO₂ and ZnO, 2.5 eV. Three changes of channel on silica were 0.95 eV off, against 0.57. Six conduction edges by internal photoemission were from 0.4 eV too low to 1.4 eV too high. These figures are from before hydrogen was tethered to the anions in the melt. The channel's gap, which the barrier for electrons subtracts, is unchecked, as are the density, the permittivity and the bonds.", "properties": {}}, "caveats": ["The barriers rest on the dipoles of the film's faces, which the potential and the assumed amount of hydrogen set, and the standard errors leave that out. The potential feels no long-range field, and nothing keeps a film unpolarised. So a stack's barriers are for the film's middle, between faces whose own can differ by 2 eV. An insulator that is grown on a sheet may meet it quite differently, and its screening of the sheet's gap isn't included.", "A stack has a gap if r²SCAN gives it over 0.3 eV at its one k-point. The others are averaged in, and the mean is unsound if they are the majority.", "By our own rule, a cell is partly crystallised if its cations' strongest Bragg peak is over half a perfect crystal's. Glassy ones have 0.15 to 0.4 of it, and some lie between.", "The hybrid's gaps of these glasses can miss those of real films by about 2 eV either way. Silica's is 9.9 eV against a measured 8.9 (Afanas'ev and Stesmans, 2000).", "The quick quench leaves defects in some films, such as molecules of water, or silicon with under four anions."], "this_stack": {"electron_barrier_ev": null, "hole_barrier_ev": null, "r2scan_gap_at_one_k_point_ev": 0.08}, "mean_of_all_stacks": {"electron_barrier_ev": null, "hole_barrier_ev": null, "percent_with_a_gap": 0.0}, "partly_crystallised": true, "strongest_bragg_peak_of_the_cations": 0.612, "closest_pair_across_without_hydrogen": {"atoms": "S–N", "angstrom": 2.77}, "hydrogens_on_no_anion": 0, "quench_ps": 14.4, "structure_from_learned_potential": {"lattice_angstrom": [[10.97, 0.0, 0.0], [-5.485, 9.5, 0.0], [0.0, 0.0, 25.065]], "sites_fractional": [["W", 0.1576, 0.687, 0.0682], ["S", 0.8237, 0.3522, 0.0063], ["S", 0.8271, 0.3546, 0.1321], ["W", 0.3249, 0.0203, 0.0685], ["S", 0.9905, 0.6866, 0.0059], ["S", 0.9922, 0.6863, 0.1316], ["W", 0.158, 0.1868, 0.0676], ["S", 0.825, 0.8538, 0.0097], ["S", 0.8255, 0.852, 0.1332], ["W", 0.3261, 0.5204, 0.0677], ["S", 0.9887, 0.1844, 0.0063], ["S", 0.9949, 0.19, 0.1321], ["W", 0.4919, 0.8525, 0.0706], ["S", 0.1583, 0.5206, 0.0053], ["S", 0.1592, 0.5211, 0.1293], ["W", 0.4919, 0.3522, 0.0686], ["S", 0.1576, 0.0186, 0.0056], ["S", 0.158, 0.0221, 0.1298], ["W", 0.657, 0.6855, 0.0704], ["S", 0.3261, 0.353, 0.005], ["S", 0.326, 0.353, 0.1287], ["W", 0.8262, 0.0209, 0.0717], ["S", 0.4941, 0.6893, 0.0069], ["S", 0.4889, 0.6835, 0.1325], ["W", 0.6597, 0.1885, 0.0705], ["S", 0.3264, 0.8534, 0.0074], ["S", 0.3242, 0.854, 0.1311], ["W", 0.8256, 0.519, 0.0692], ["S", 0.4931, 0.1854, 0.0066], ["S", 0.4899, 0.1863, 0.132], ["W", 0.9923, 0.8525, 0.0694], ["S", 0.6589, 0.5199, 0.0071], ["S", 0.6575, 0.5176, 0.1319], ["W", 0.9908, 0.3529, 0.0684], ["S", 0.6593, 0.0209, 0.0103], ["S", 0.658, 0.0205, 0.1335], ["O", 0.8694, 0.9814, 0.6468], ["La", 0.975, 0.3492, 0.7033], ["La", 0.0064, 0.942, 0.3658], ["N", 0.6025, 0.8914, 0.6999], ["La", 0.5181, 0.9909, 0.8184], ["La", 0.9974, 0.6675, 0.7145], ["La", 0.8756, 0.7491, 0.8348], ["O", 0.067, 0.3083, 0.6157], ["La", 0.7955, 0.4854, 0.592], ["La", 0.503, 0.3382, 0.8856], ["O", 0.6217, 0.8104, 0.4361], ["O", 0.0283, 0.0043, 0.5349], ["O", 0.7535, 0.7197, 0.754], ["O", 0.1374, 0.4766, 0.3261], ["La", 0.4743, 0.519, 0.548], ["La", 0.6652, 0.9253, 0.3447], ["O", 0.9434, 0.7978, 0.4455], ["N", 0.5574, 0.4417, 0.6246], ["O", 0.3816, 0.7487, 0.8006], ["La", 0.1708, 0.2087, 0.4766], ["O", 0.8109, 0.4448, 0.7254], ["La", 0.2751, 0.3675, 0.6724], ["La", 0.51, 0.8612, 0.5045], ["O", 0.6934, 0.2126, 0.6158], ["O", 0.0434, 0.899, 0.7248], ["O", 0.4019, 0.7487, 0.3579], ["N", 0.3768, 0.2715, 0.5245], ["N", 0.6822, 0.9234, 0.8207], ["O", 0.6133, 0.2129, 0.8684], ["La", 0.5078, 0.2255, 0.4587], ["La", 0.5897, 0.0962, 0.6957], ["N", 0.1281, 0.1016, 0.2889], ["La", 0.6661, 0.739, 0.6559], ["O", 0.9987, 0.6262, 0.5274], ["La", 0.8032, 0.8434, 0.498], ["O", 0.6075, 0.1004, 0.3866], ["La", 0.3305, 0.2699, 0.3398], ["La", 0.0087, 0.2335, 0.2918], ["O", 0.2727, 0.1535, 0.6597], ["La", 0.6071, 0.4531, 0.7287], ["La", 0.8373, 0.2137, 0.4377], ["La", 0.7648, 0.9643, 0.903], ["O", 0.1315, 0.704, 0.4136], ["O", 0.6613, 0.4825, 0.8266], ["La", 0.8636, 0.5527, 0.4504], ["La", 0.0581, 0.9455, 0.6267], ["O", 0.5738, 0.3714, 0.3851], ["O", 0.3344, 0.575, 0.6196], ["O", 0.3293, 0.4138, 0.4144], ["La", 0.8454, 0.9911, 0.7498], ["N", 0.9144, 0.1024, 0.3752], ["N", 0.3507, 0.4528, 0.8619], ["La", 0.354, 0.7209, 0.7033], ["O", 0.2517, 0.9393, 0.5817], ["La", 0.2262, 0.9847, 0.2468], ["O", 0.5948, 0.7972, 0.2638], ["O", 0.7647, 0.7588, 0.3409], ["La", 0.6956, 0.6555, 0.2598], ["N", 0.244, 0.0921, 0.4133], ["O", 0.4913, 0.5133, 0.3041], ["O", 0.8704, 0.407, 0.3793], ["O", 0.9643, 0.9967, 0.8479], ["O", 0.1877, 0.7131, 0.2413], ["O", 0.1341, 0.8473, 0.319], ["O", 0.9979, 0.3549, 0.8526], ["La", 0.1235, 0.2427, 0.836], ["O", 0.2919, 0.1271, 0.8506], ["La", 0.6664, 0.2856, 0.3198], ["O", 0.4539, 0.5536, 0.7249], ["La", 0.211, 0.5437, 0.4182], ["La", 0.3573, 0.6311, 0.2736], ["O", 0.3467, 0.9308, 0.7223], ["La", 0.8025, 0.3611, 0.8186], ["La", 0.3394, 0.9292, 0.3762], ["N", 0.6999, 0.728, 0.8949], ["N", 0.1317, 0.5516, 0.743], ["La", 0.8494, 0.1294, 0.5891], ["La", 0.1543, 0.8696, 0.4975], ["O", 0.5069, 0.9001, 0.9029], ["La", 0.1716, 0.5886, 0.8366], ["O", 0.6281, 0.7693, 0.565], ["O", 0.3352, 0.6304, 0.5024], ["O", 0.9965, 0.5238, 0.6369], ["La", 0.0166, 0.6019, 0.3174], ["La", 0.2568, 0.0735, 0.7501], ["La", 0.1368, 0.5216, 0.5655], ["O", 0.7763, 0.1773, 0.7556], ["O", 0.8725, 0.7058, 0.6355], ["O", 0.5052, 0.2216, 0.7526], ["La", 0.5395, 0.668, 0.8138], ["O", 0.4157, 0.1185, 0.3016], ["O", 0.757, 0.0433, 0.5077], ["O", 0.0601, 0.3595, 0.4841], ["O", 0.3942, 0.9687, 0.4709], ["N", 0.2259, 0.3895, 0.2371], ["N", 0.1075, 0.226, 0.7433], ["O", 0.7516, 0.1314, 0.2745], ["La", 0.5685, 0.5892, 0.3977], ["O", 0.734, 0.34, 0.4983], ["La", 0.4338, 0.1802, 0.5964], ["O", 0.798, 0.5124, 0.2788], ["O", 0.6654, 0.5814, 0.4843], ["O", 0.9887, 0.6281, 0.8216], ["H", 0.2695, 0.334, 0.2224], ["H", 0.1618, 0.676, 0.2056], ["H", 0.175, 0.3988, 0.2045], ["H", 0.7099, 0.085, 0.2412], ["H", 0.2264, 0.0584, 0.8754], ["H", 0.6841, 0.668, 0.928], ["H", 0.4602, 0.914, 0.9327], ["H", 0.3559, 0.4867, 0.9006]]}, "structure_after_r2scan": {"lattice_angstrom": [[10.97, 0.0, 0.0], [-5.485, 9.5, 0.0], [0.0, 0.0, 25.065]], "sites_fractional": [["W", 0.1226, 0.6904, 0.0644], ["S", 0.7902, 0.3578, 0.0018], ["S", 0.7914, 0.3581, 0.1278], ["W", 0.2909, 0.026, 0.0643], ["S", 0.9564, 0.692, 0.0017], ["S", 0.9574, 0.691, 0.128], ["W", 0.1254, 0.1912, 0.0646], ["S", 0.7901, 0.8582, 0.0036], ["S", 0.7908, 0.8561, 0.1299], ["W", 0.2913, 0.523, 0.0639], ["S", 0.9561, 0.1896, 0.0028], ["S", 0.9591, 0.1924, 0.1278], ["W", 0.458, 0.8563, 0.0652], ["S", 0.124, 0.5243, 0.0014], ["S", 0.1252, 0.5247, 0.1259], ["W", 0.4562, 0.3557, 0.0638], ["S", 0.1226, 0.0234, 0.0016], ["S", 0.1238, 0.0247, 0.1274], ["W", 0.6247, 0.6928, 0.0656], ["S", 0.2899, 0.356, 0.0009], ["S", 0.2929, 0.358, 0.126], ["W", 0.7909, 0.0224, 0.067], ["S", 0.4591, 0.6907, 0.0022], ["S", 0.455, 0.6885, 0.128], ["W", 0.6251, 0.1918, 0.0653], ["S", 0.2898, 0.8579, 0.003], ["S", 0.2904, 0.8586, 0.1266], ["W", 0.7923, 0.5244, 0.0648], ["S", 0.4589, 0.1901, 0.0015], ["S", 0.4572, 0.1912, 0.1276], ["W", 0.9553, 0.8574, 0.0654], ["S", 0.6253, 0.5252, 0.0023], ["S", 0.6237, 0.5227, 0.1273], ["W", 0.9566, 0.3586, 0.0645], ["S", 0.6256, 0.0243, 0.0036], ["S", 0.623, 0.0238, 0.1284], ["O", 0.8866, 0.9719, 0.6525], ["La", 0.0168, 0.3666, 0.7025], ["La", 0.0183, 0.935, 0.3673], ["N", 0.6239, 0.9333, 0.6767], ["La", 0.4979, 0.9929, 0.8237], ["La", 0.9977, 0.6653, 0.7168], ["La", 0.8914, 0.7525, 0.8428], ["O", 0.0674, 0.2929, 0.6155], ["La", 0.8014, 0.484, 0.5932], ["La", 0.5215, 0.3212, 0.876], ["O", 0.6249, 0.7976, 0.4406], ["O", 0.0462, 0.986, 0.5348], ["O", 0.7696, 0.7255, 0.7612], ["O", 0.1664, 0.4702, 0.3307], ["La", 0.4813, 0.5096, 0.544], ["La", 0.6719, 0.9157, 0.346], ["O", 0.946, 0.785, 0.4438], ["N", 0.5536, 0.4419, 0.6286], ["O", 0.4037, 0.7603, 0.7923], ["La", 0.178, 0.1997, 0.4801], ["O", 0.8098, 0.4355, 0.7288], ["La", 0.3113, 0.3822, 0.6696], ["La", 0.5194, 0.8564, 0.5114], ["O", 0.6986, 0.2295, 0.6202], ["O", 0.0589, 0.9005, 0.7285], ["O", 0.4142, 0.7529, 0.3538], ["N", 0.3827, 0.2569, 0.5275], ["N", 0.6856, 0.9446, 0.8169], ["O", 0.6538, 0.1998, 0.8749], ["La", 0.5186, 0.2211, 0.4613], ["La", 0.6242, 0.1351, 0.7051], ["N", 0.1441, 0.1141, 0.2873], ["La", 0.6763, 0.7336, 0.6558], ["O", 0.007, 0.6188, 0.5272], ["La", 0.8152, 0.8354, 0.5011], ["O", 0.6188, 0.0932, 0.3862], ["La", 0.3439, 0.2692, 0.3442], ["La", 0.0148, 0.2357, 0.3017], ["O", 0.2896, 0.151, 0.6632], ["La", 0.6224, 0.4657, 0.7393], ["La", 0.8469, 0.2043, 0.4426], ["La", 0.7788, 0.0006, 0.8935], ["O", 0.1394, 0.6968, 0.41], ["O", 0.7052, 0.4994, 0.8355], ["La", 0.8799, 0.5434, 0.4495], ["La", 0.0753, 0.9465, 0.6277], ["O", 0.5921, 0.3671, 0.3861], ["O", 0.3312, 0.5743, 0.6235], ["O", 0.3556, 0.4151, 0.422], ["La", 0.8762, 0.003, 0.7502], ["N", 0.9223, 0.0902, 0.3785], ["N", 0.3889, 0.4542, 0.8605], ["La", 0.376, 0.7484, 0.6992], ["O", 0.2643, 0.9267, 0.5855], ["La", 0.2365, 0.9959, 0.2467], ["O", 0.6062, 0.789, 0.2611], ["O", 0.7744, 0.7544, 0.3408], ["La", 0.7076, 0.6477, 0.2614], ["N", 0.2514, 0.0853, 0.4144], ["O", 0.4981, 0.5054, 0.3029], ["O", 0.8891, 0.3925, 0.3766], ["O", 0.9695, 0.0098, 0.8456], ["O", 0.1997, 0.6984, 0.2394], ["O", 0.1435, 0.8479, 0.3144], ["O", 0.0338, 0.3738, 0.8565], ["La", 0.1508, 0.2568, 0.8391], ["O", 0.2997, 0.0909, 0.8572], ["La", 0.681, 0.2784, 0.321], ["O", 0.4826, 0.5841, 0.7233], ["La", 0.2339, 0.5453, 0.421], ["La", 0.3685, 0.622, 0.2737], ["O", 0.3902, 0.9671, 0.7313], ["La", 0.8358, 0.3677, 0.8212], ["La", 0.351, 0.9283, 0.3761], ["N", 0.7162, 0.7585, 0.8992], ["N", 0.1517, 0.577, 0.7431], ["La", 0.8286, 0.1077, 0.6017], ["La", 0.1672, 0.8627, 0.4992], ["O", 0.4371, 0.8385, 0.8971], ["La", 0.1998, 0.6122, 0.836], ["O", 0.6364, 0.7535, 0.5663], ["O", 0.3424, 0.629, 0.5072], ["O", 0.0014, 0.521, 0.6378], ["La", 0.0378, 0.5999, 0.3177], ["La", 0.2634, 0.0837, 0.754], ["La", 0.1369, 0.5076, 0.5657], ["O", 0.8271, 0.1974, 0.7537], ["O", 0.8781, 0.7025, 0.6381], ["O", 0.5128, 0.2475, 0.7815], ["La", 0.5557, 0.6853, 0.8146], ["O", 0.4249, 0.1196, 0.3016], ["O", 0.7715, 0.0361, 0.5152], ["O", 0.0746, 0.36, 0.4808], ["O", 0.4076, 0.9635, 0.4718], ["N", 0.1956, 0.3938, 0.2233], ["N", 0.1439, 0.2387, 0.7485], ["O", 0.7634, 0.1213, 0.275], ["La", 0.5922, 0.5849, 0.4007], ["O", 0.7474, 0.3278, 0.4971], ["La", 0.4454, 0.1708, 0.5994], ["O", 0.8162, 0.5103, 0.281], ["O", 0.678, 0.5661, 0.4882], ["O", 0.0079, 0.6367, 0.8257], ["H", 0.2102, 0.3089, 0.2216], ["H", 0.1671, 0.6446, 0.2067], ["H", 0.1103, 0.3684, 0.1998], ["H", 0.7223, 0.0609, 0.2444], ["H", 0.2313, 0.0375, 0.8844], ["H", 0.6455, 0.6718, 0.9203], ["H", 0.4169, 0.8594, 0.9321], ["H", 0.3886, 0.4775, 0.9004]]}, "definitions": "The barrier for holes is the channel's valence edge less the insulator's, and that for electrons is the insulator's conduction edge less the channel's. By our own rule, the glass's valence edge passes over one filled level for every 20 anions, which in oxides usually puts it 0.2 to 0.7 eV under the highest, and with nitrogen can put it further. Its conduction edge passes over up to as many empty levels that are spread over fewer than ten atoms.", "notes_on_the_results": {"why_null": "Most of this design's stacks have no gap, so charge can cross their interfaces and pin the line-up. The mean barriers are left null, as are those of each stack with no gap."}, "run_times": ["r²SCAN and HSE06 on the channel in our DFT code, 2 runs (3 to 12 atoms): 22 to 28 s each on 16 vCPUs (AMD EPYC, Intel Xeon).", "melt, quench and vibrations of the glass with PET-MAD, 6 runs (92 atoms): 1,346 to 2,414 s each on 4 vCPUs (AMD EPYC).", "r²SCAN relaxation of the glass in our DFT code, 6 runs (92 atoms): 142 to 926 s each on 16 vCPUs (AMD EPYC, Intel Xeon).", "levels of the glass in our DFT code, once with HSE06 and twice with dielectric-dependent PBE0, 6 runs (92 atoms): 283 to 610 s each on 16 vCPUs (AMD EPYC, Intel Xeon).", "melt and quench of the film with PET-MAD, 16 runs (111 atoms): 1,214 to 1,826 s each on 4 vCPUs (AMD EPYC).", "relaxation of the sheet on the film with PET-MAD and D3, 16 runs (147 atoms): 269 to 504 s each on 4 vCPUs (AMD EPYC).", "r²SCAN+rVV10 relaxation of the stack in our DFT code, 16 runs (147 atoms): 82 to 388 s each on 16 vCPUs (AMD EPYC, Intel Xeon)."]}